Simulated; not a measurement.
{"formula": "BeAl6O10", "space_group": "P2_1/c", "property": "relaxed structure and ground state", "method": {"name": "PBE0", "program": "dft", "in_general": "The crystal is relaxed with density functional theory in a plane-wave PAW code, using PBE0, a hybrid functional with a quarter of exact exchange, with spin. DFT starts from a learned potential's guess (PET-MAD or PET-OMat) where that lies near the starting structure, and from the starting structure too where the guess goes far. A few collinear magnetic orders are tried wherever a moment survives, and the relaxation keeps the starting symmetry unless such an order lowers it. All this is at 0 K, for perfectly ordered crystals, without zero-point energy, spin–orbit coupling, a Hubbard U or long-range dispersion forces. Here r²SCAN relaxes each crystal first and searches its magnetic orders. PBE0 then relaxes it again on a coarser k-mesh, and its energy is corrected to the usual mesh by the change that r²SCAN shows between the two. In HSE06, where we tested it, that leaves an error of about 2 meV per atom in an insulator, and up to 20 in a metal. Where both functionals give a crystal no moments and a gap of over 0.15 eV, and r²SCAN shows that the coarser mesh displaces its structure, that is corrected in the same way."}, "values": {"volume_Å3_per_atom": 8.63, "density_g_per_cm3": 3.75, "formation_energy_eV_per_atom": -3.139, "band_gap_eV": 8.22, "least_direct_gap_eV": 8.22, "magnetic_order": "none"}, "structure": {"cell": {"a": 8.911, "b": 13.802, "c": 9.54, "beta": 90.03}, "sites": [["Be", "4e", 0.1563, 0.1444, 0.1255], ["Be", "4e", 0.3437, 0.6454, 0.3723], ["Al", "4e", 0.0586, 0.1494, 0.4589], ["Al", "4e", 0.1227, 0.6407, 0.5449], ["Al", "4e", 0.1291, 0.5412, 0.2799], ["Al", "4e", 0.1298, 0.7484, 0.2944], ["Al", "4e", 0.1402, 0.5421, 0.8068], ["Al", "4e", 0.1452, 0.1556, 0.7902], ["Al", "4e", 0.354, 0.6551, 0.0388], ["Al", "4e", 0.3654, 0.0397, 0.0301], ["Al", "4e", 0.3658, 0.0426, 0.558], ["Al", "4e", 0.3703, 0.2483, 0.0456], ["Al", "4e", 0.3769, 0.1406, 0.2948], ["Al", "4e", 0.4432, 0.649, 0.7055], ["O", "4e", 0.0005, 0.0592, 0.8517], ["O", "4e", 0.0046, 0.7432, 0.6311], ["O", "4e", 0.0079, 0.0498, 0.3623], ["O", "4e", 0.0087, 0.6556, 0.869], ["O", "4e", 0.0191, 0.6465, 0.3766], ["O", "4e", 0.2415, 0.6489, 0.7108], ["O", "4e", 0.2449, 0.0558, 0.7094], ["O", "4e", 0.2452, 0.15, 0.9707], ["O", "4e", 0.2443, 0.2378, 0.2057], ["O", "4e", 0.2485, 0.5559, 0.447], ["O", "4e", 0.2489, 0.0538, 0.1995], ["O", "4e", 0.2533, 0.6511, 0.2184], ["O", "4e", 0.2551, 0.7384, 0.4544], ["O", "4e", 0.2588, 0.5521, 0.9606], ["O", "4e", 0.2602, 0.1499, 0.4609], ["O", "4e", 0.4807, 0.1486, 0.1284], ["O", "4e", 0.4921, 0.1533, 0.6203], ["O", "4e", 0.4934, 0.5498, 0.6081], ["O", "4e", 0.4955, 0.2432, 0.3831], ["O", "4e", 0.4974, 0.5593, 0.1047]], "relaxed_in": "PBE0", "starting_structure": "a measured one from the Crystallography Open Database", "before_relaxation": {"space_group": "P2_1/c", "cell": {"a": 8.924, "b": 13.812, "c": 9.548, "beta": 90.03}, "sites": [["Be", "4e", 0.1557, 0.1441, 0.1254], ["Be", "4e", 0.3444, 0.645, 0.3722], ["Al", "4e", 0.0586, 0.1494, 0.4588], ["Al", "4e", 0.1229, 0.6407, 0.5451], ["Al", "4e", 0.1289, 0.5412, 0.2797], ["Al", "4e", 0.1301, 0.7484, 0.2944], ["Al", "4e", 0.1405, 0.542, 0.8074], ["Al", "4e", 0.1456, 0.1559, 0.7904], ["Al", "4e", 0.3535, 0.6554, 0.0389], ["Al", "4e", 0.3653, 0.0397, 0.0301], ["Al", "4e", 0.3657, 0.0426, 0.5586], ["Al", "4e", 0.3702, 0.2484, 0.0456], ["Al", "4e", 0.3768, 0.1405, 0.2951], ["Al", "4e", 0.4433, 0.6489, 0.7055], ["O", "4e", 0.0005, 0.059, 0.852], ["O", "4e", 0.0046, 0.7432, 0.6312], ["O", "4e", 0.008, 0.0497, 0.3624], ["O", "4e", 0.0087, 0.6556, 0.8692], ["O", "4e", 0.02, 0.6464, 0.3767], ["O", "4e", 0.2416, 0.6487, 0.7108], ["O", "4e", 0.245, 0.0557, 0.7097], ["O", "4e", 0.2454, 0.1501, 0.9704], ["O", "4e", 0.2447, 0.2379, 0.206], ["O", "4e", 0.2482, 0.5555, 0.4472], ["O", "4e", 0.2492, 0.0535, 0.1999], ["O", "4e", 0.2531, 0.651, 0.2179], ["O", "4e", 0.2548, 0.7387, 0.4546], ["O", "4e", 0.259, 0.552, 0.961], ["O", "4e", 0.2604, 0.1498, 0.461], ["O", "4e", 0.4797, 0.1485, 0.1285], ["O", "4e", 0.4919, 0.1533, 0.6204], ["O", "4e", 0.4936, 0.5497, 0.608], ["O", "4e", 0.4957, 0.2431, 0.3832], ["O", "4e", 0.4972, 0.5592, 0.1052]]}}, "measured": ["The calculation began from the structure of COD 1531069 (Alimpiev et al., Journal of Crystal Growth, 2002)."], "notes_on_the_results": {"notes": ["Relaxed BeAl₆O₁₀: space group P2_1/c, 136 atoms in the primitive cell, 8.63 Å³ per atom, 3.75 g/cm³", "Neighbours: Be1 and Be2 have 4 O at 1.56 to 1.70 Å [BeO₄ tetrahedron, angles 97 to 122°]. Al1 and Al12 have 4 O at 1.71 to 1.80 Å [AlO₄ tetrahedron, angles 106 to 117°]. Al2, Al3, Al4, Al8, Al10 and Al11 have 6 O at 1.82 to 2.05 Å [AlO₆ octahedron, uneven bonds, angles 79 to 104°]. Al5, Al6, Al7 and Al9 have 6 O at 1.81 to 2.05 Å [AlO₆ octahedron, uneven bonds, angles 77 to 105°]. O1, O2, O4, O17, O19 and O20 have 4 Al at 1.75 to 2.05 Å. O3 and O18 have 3 Al at 1.71 to 1.84 Å. O5, O8, O9, O10, O11, O12, O13 and O16 have 1 Be at 1.56 to 1.70 Å and 3 Al at 1.84 to 2.05 Å. O6 and O15 have 4 Al at 1.80 to 1.98 Å. O7 and O14 have 3 Al at 1.81 to 1.87 Å. The shortest Be–Al distance is 2.49 Å and Al–Al 2.70 Å.", "Formation energy: −3.139 eV per atom, from hcp Be (space group P6_3/mmc), fcc Al (space group Fm-3m) and O₂ molecules.", "Magnetism: no moments.", "r²SCAN had relaxed the crystal to 8.66 Å³ per atom.", "Band gap (PBE0): 8.22 eV, direct, at Γ. On this structure r²SCAN's gap is 6.43 eV, and direct."]}, "run_times": {"this_calculation": ["The learned potential PET-MAD, first guess at the structure, which DFT may not use (136 atoms): 37 s on 4 vCPUs (AMD EPYC).", "r²SCAN single point, 4 runs (136 atoms): from 25 s (4 k-points) to 60 s (36 k-points) on 16 vCPUs, summing to 3.1 min.", "r²SCAN relaxation (136 atoms, 8 k-points, 4 steps): 30 s on 16 vCPUs (Intel Xeon).", "PBE0 relaxation (136 atoms, 4 k-points, 4 steps): 5.6 min on 32 vCPUs (Intel Xeon).", "r²SCAN single point with band energies, 2 runs (136 atoms, 8 k-points): 48 s (bands at 16 k-points) and 3.0 min (bands at 54 k-points) on 16 vCPUs (Intel Xeon).", "PBE0 single point with band energies (136 atoms, 4 k-points, bands at 1 k-point): 67 s on 32 vCPUs (AMD EPYC).", "Together these used 5.6 vCPU-hours."]}}